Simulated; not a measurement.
{"series": "A free film of tetragonal (P4₂/nmc) HfO2 with (110) faces, at its crystal's own lattice, with 2 × (O replaced by 2 F) on each face of the cell", "what_changes": "the thickness", "about": "These values are gathered from the members' own records, and the series may have further members that aren't given here. A pair of members is compared in the methods that have both. The methods disagree on it if two put it in opposite orders, each by more than any stated margin, and it's otherwise too close to tell if one is within that margin. Signs are counted likewise. A percentage is null where the mean size is within the margin. Agreement between methods doesn't show that they're right.", "quantities": [{"quantity": "the mean surface energy of its two faces, against free HF and H2O at 0 K, in J/m²", "methods_and_checks": ["Single points, in VASP unless another code is named, on r²SCAN+rVV10 structures that the learned potential PET-MAD searched, at 0 K with static nuclei. One-shot HSE06 is HSE06's energy and levels on r²SCAN+rVV10's orbitals, without self-consistency. It hasn't been checked against measurements. A search with twice the effort, from another seed, found a lower form, by over 0.02 J/m², in 3 of 34 films with an ending or moved ions that keep their phase. The largest gain was 0.09 J/m², or 8% of their mean surface energy. The records give the forms so found, but a film with no such start may have missed as much."], "members": [{"member": "2 layers", "note": "It has left its phase, as it was cut."}, {"member": "4 layers", "note": "It has left its phase, as it was cut, and its middle fits the monoclinic (P2₁/c) crystal."}, {"member": "6 layers", "note": "A film that we count as having left this phase is 0.28 J/m² lower in r²SCAN+rVV10. Any faces with which it leaves its phase are passed over, so its faces needn't be those that it has at other thicknesses.", "r²SCAN+rVV10": -1.418, "r²SCAN": -1.575, "PBEsol": -1.301, "LDA": -1.458, "one-shot HSE06": -1.408, "HSE06": -1.409}, {"member": "8 layers", "note": "A film that we count as having left this phase is 0.37 J/m² lower in r²SCAN+rVV10. Any faces with which it leaves its phase are passed over, so its faces needn't be those that it has at other thicknesses. The bare film that its change counts from is only metastable, 0.70 J/m² over one that has left the phase, in r²SCAN+rVV10.", "r²SCAN+rVV10": -1.432, "r²SCAN": -1.59, "PBEsol": -1.315, "LDA": -1.476, "one-shot HSE06": -1.426, "HSE06": -1.427}], "agreement": {"margin": 0.02, "all methods": {"on_each_member's_sign": {"agree": 2, "disagree": 0}, "on_each_pair's_order": {"agree": 0, "disagree": 0, "too_close_to_tell": 1}}, "r²SCAN against r²SCAN+rVV10": {"on_each_member's_sign": {"agree": 2, "disagree": 0}, "on_each_pair's_order": {"agree": 0, "disagree": 0, "too_close_to_tell": 1}, "mean_difference": -0.158, "mean_absolute_difference_as_percent_of_the_mean_size": 11.1, "mean_absolute_difference_in_changes_between_members_as_percent_of_their_mean_size": null}, "PBEsol against r²SCAN+rVV10": {"on_each_member's_sign": {"agree": 2, "disagree": 0}, "on_each_pair's_order": {"agree": 0, "disagree": 0, "too_close_to_tell": 1}, "mean_difference": 0.117, "mean_absolute_difference_as_percent_of_the_mean_size": 8.2, "mean_absolute_difference_in_changes_between_members_as_percent_of_their_mean_size": null}, "LDA against r²SCAN+rVV10": {"on_each_member's_sign": {"agree": 2, "disagree": 0}, "on_each_pair's_order": {"agree": 0, "disagree": 0, "too_close_to_tell": 1}, "mean_difference": -0.042, "mean_absolute_difference_as_percent_of_the_mean_size": 2.9, "mean_absolute_difference_in_changes_between_members_as_percent_of_their_mean_size": null}, "one-shot HSE06 against r²SCAN+rVV10": {"on_each_member's_sign": {"agree": 2, "disagree": 0}, "on_each_pair's_order": {"agree": 0, "disagree": 0, "too_close_to_tell": 1}, "mean_difference": 0.008, "mean_absolute_difference_as_percent_of_the_mean_size": 0.6, "mean_absolute_difference_in_changes_between_members_as_percent_of_their_mean_size": null}, "HSE06 against r²SCAN+rVV10": {"on_each_member's_sign": {"agree": 2, "disagree": 0}, "on_each_pair's_order": {"agree": 0, "disagree": 0, "too_close_to_tell": 1}, "mean_difference": 0.007, "mean_absolute_difference_as_percent_of_the_mean_size": 0.5, "mean_absolute_difference_in_changes_between_members_as_percent_of_their_mean_size": null}}}, {"quantity": "the film's energy over the compound's usual crystal, against free HF and H2O at 0 K, in meV per cation", "methods_and_checks": ["Single points, in VASP unless another code is named, on r²SCAN+rVV10 structures that the learned potential PET-MAD searched, at 0 K with static nuclei. One-shot HSE06 is HSE06's energy and levels on r²SCAN+rVV10's orbitals, without self-consistency. It hasn't been checked against measurements. A search with twice the effort, from another seed, found a lower form, by over 0.02 J/m², in 3 of 34 films with an ending or moved ions that keep their phase. The largest gain was 0.09 J/m², or 8% of their mean surface energy. The records give the forms so found, but a film with no such start may have missed as much."], "members": [{"member": "2 layers", "note": "It has left its phase, as it was cut.", "r²SCAN+rVV10": -1124.0, "r²SCAN": -1222.5, "PBEsol": -1020.8, "LDA": -1179.8, "one-shot HSE06": -1097.2, "HSE06": -1099.6}, {"member": "4 layers", "note": "It has left its phase, as it was cut, and its middle fits the monoclinic (P2₁/c) crystal.", "r²SCAN+rVV10": -525.7, "r²SCAN": -577.5, "PBEsol": -481.9, "LDA": -578.2, "one-shot HSE06": -521.2, "HSE06": -523.0}, {"member": "6 layers", "note": "A film that we count as having left this phase is 0.28 J/m² lower in r²SCAN+rVV10. Any faces with which it leaves its phase are passed over, so its faces needn't be those that it has at other thicknesses.", "r²SCAN+rVV10": -255.8, "r²SCAN": -278.5, "PBEsol": -217.1, "LDA": -279.8, "one-shot HSE06": -225.4, "HSE06": -226.4}, {"member": "8 layers", "note": "A film that we count as having left this phase is 0.37 J/m² lower in r²SCAN+rVV10. Any faces with which it leaves its phase are passed over, so its faces needn't be those that it has at other thicknesses. The bare film that its change counts from is only metastable, 0.70 J/m² over one that has left the phase, in r²SCAN+rVV10.", "r²SCAN+rVV10": -162.8, "r²SCAN": -175.1, "PBEsol": -131.9, "LDA": -184.8, "one-shot HSE06": -133.8, "HSE06": -134.7}], "agreement": {"margin": 3.0, "all methods": {"on_each_member's_sign": {"agree": 4, "disagree": 0}, "on_each_pair's_order": {"agree": 6, "disagree": 0}}, "r²SCAN against r²SCAN+rVV10": {"on_each_member's_sign": {"agree": 4, "disagree": 0}, "on_each_pair's_order": {"agree": 6, "disagree": 0}, "mean_difference": -46.3, "mean_absolute_difference_as_percent_of_the_mean_size": 9.0, "mean_absolute_difference_in_changes_between_members_as_percent_of_their_mean_size": 9.1}, "PBEsol against r²SCAN+rVV10": {"on_each_member's_sign": {"agree": 4, "disagree": 0}, "on_each_pair's_order": {"agree": 6, "disagree": 0}, "mean_difference": 54.2, "mean_absolute_difference_as_percent_of_the_mean_size": 10.5, "mean_absolute_difference_in_changes_between_members_as_percent_of_their_mean_size": 7.0}, "LDA against r²SCAN+rVV10": {"on_each_member's_sign": {"agree": 4, "disagree": 0}, "on_each_pair's_order": {"agree": 6, "disagree": 0}, "mean_difference": -38.6, "mean_absolute_difference_as_percent_of_the_mean_size": 7.5, "mean_absolute_difference_in_changes_between_members_as_percent_of_their_mean_size": 4.1}, "one-shot HSE06 against r²SCAN+rVV10": {"on_each_member's_sign": {"agree": 4, "disagree": 0}, "on_each_pair's_order": {"agree": 6, "disagree": 0}, "mean_difference": 22.7, "mean_absolute_difference_as_percent_of_the_mean_size": 4.4, "mean_absolute_difference_in_changes_between_members_as_percent_of_their_mean_size": 2.5}, "HSE06 against r²SCAN+rVV10": {"on_each_member's_sign": {"agree": 4, "disagree": 0}, "on_each_pair's_order": {"agree": 6, "disagree": 0}, "mean_difference": 21.2, "mean_absolute_difference_as_percent_of_the_mean_size": 4.1, "mean_absolute_difference_in_changes_between_members_as_percent_of_their_mean_size": 2.7}}}, {"quantity": "the film's gap, in eV", "methods_and_checks": ["Single points, in VASP unless another code is named, on r²SCAN+rVV10 structures that the learned potential PET-MAD searched, at 0 K with static nuclei. One-shot HSE06 is HSE06's energy and levels on r²SCAN+rVV10's orbitals, without self-consistency. The crystals' ionisation energies in HSE06, one-shot or self-consistent, against 9 from photoemission on oxides and GaN: 7% off on average (our mark is 10%), and 3 are too large in size; the changes between them are 71% off (mark 50%), and 24 of 27 go the right way. This missed our marks. A search with twice the effort, from another seed, found a lower form, by over 0.02 J/m², in 3 of 34 films with an ending or moved ions that keep their phase. The largest gain was 0.09 J/m², or 8% of their mean surface energy. The records give the forms so found, but a film with no such start may have missed as much. One-shot gaps are wider than self-consistent ones by 10% in TiO2, 32% in CeO2, and within 5% of them in our other compounds that had both."], "members": [{"member": "2 layers", "note": "It has left its phase, as it was cut.", "r²SCAN+rVV10": 5.16, "one-shot HSE06": 6.46, "HSE06": 6.37}, {"member": "4 layers", "note": "It has left its phase, as it was cut, and its middle fits the monoclinic (P2₁/c) crystal.", "r²SCAN+rVV10": 4.77, "one-shot HSE06": 6.01, "HSE06": 5.91}, {"member": "6 layers", "note": "A film that we count as having left this phase is 0.28 J/m² lower in r²SCAN+rVV10. Any faces with which it leaves its phase are passed over, so its faces needn't be those that it has at other thicknesses.", "r²SCAN+rVV10": 5.08, "one-shot HSE06": 6.33, "HSE06": 6.22}, {"member": "8 layers", "note": "A film that we count as having left this phase is 0.37 J/m² lower in r²SCAN+rVV10. Any faces with which it leaves its phase are passed over, so its faces needn't be those that it has at other thicknesses. The bare film that its change counts from is only metastable, 0.70 J/m² over one that has left the phase, in r²SCAN+rVV10.", "r²SCAN+rVV10": 5.05, "one-shot HSE06": 6.3, "HSE06": 6.19}], "agreement": {"margin": 0.05, "all methods": {"on_each_member's_sign": {"agree": 4, "disagree": 0}, "on_each_pair's_order": {"agree": 5, "disagree": 0, "too_close_to_tell": 1}}, "one-shot HSE06 against r²SCAN+rVV10": {"on_each_member's_sign": {"agree": 4, "disagree": 0}, "on_each_pair's_order": {"agree": 5, "disagree": 0, "too_close_to_tell": 1}, "mean_difference": 1.26, "mean_absolute_difference_as_percent_of_the_mean_size": 25.1, "mean_absolute_difference_in_changes_between_members_as_percent_of_their_mean_size": 15.0}, "HSE06 against r²SCAN+rVV10": {"on_each_member's_sign": {"agree": 4, "disagree": 0}, "on_each_pair's_order": {"agree": 5, "disagree": 0, "too_close_to_tell": 1}, "mean_difference": 1.16, "mean_absolute_difference_as_percent_of_the_mean_size": 23.1, "mean_absolute_difference_in_changes_between_members_as_percent_of_their_mean_size": 17.5}}}, {"quantity": "the crystal's ionisation energy through the film's faces, as their mean, in eV", "methods_and_checks": ["Single points, in VASP unless another code is named, on r²SCAN+rVV10 structures that the learned potential PET-MAD searched, at 0 K with static nuclei. One-shot HSE06 is HSE06's energy and levels on r²SCAN+rVV10's orbitals, without self-consistency. The crystals' ionisation energies in HSE06, one-shot or self-consistent, against 9 from photoemission on oxides and GaN: 7% off on average (our mark is 10%), and 3 are too large in size; the changes between them are 71% off (mark 50%), and 24 of 27 go the right way. This missed our marks. A search with twice the effort, from another seed, found a lower form, by over 0.02 J/m², in 3 of 34 films with an ending or moved ions that keep their phase. The largest gain was 0.09 J/m², or 8% of their mean surface energy. The records give the forms so found, but a film with no such start may have missed as much. One-shot gaps are wider than self-consistent ones by 10% in TiO2, 32% in CeO2, and within 5% of them in our other compounds that had both."], "members": [{"member": "2 layers", "note": "It has left its phase, as it was cut."}, {"member": "4 layers", "note": "It has left its phase, as it was cut, and its middle fits the monoclinic (P2₁/c) crystal."}, {"member": "6 layers", "note": "A film that we count as having left this phase is 0.28 J/m² lower in r²SCAN+rVV10. Any faces with which it leaves its phase are passed over, so its faces needn't be those that it has at other thicknesses.", "r²SCAN+rVV10": 8.3, "one-shot HSE06": 9.01, "HSE06": 9.09}, {"member": "8 layers", "note": "A film that we count as having left this phase is 0.37 J/m² lower in r²SCAN+rVV10. Any faces with which it leaves its phase are passed over, so its faces needn't be those that it has at other thicknesses. The bare film that its change counts from is only metastable, 0.70 J/m² over one that has left the phase, in r²SCAN+rVV10.", "r²SCAN+rVV10": 8.22, "one-shot HSE06": 8.93, "HSE06": 9.01}], "agreement": {"margin": 0.05, "all methods": {"on_each_member's_sign": {"agree": 2, "disagree": 0}, "on_each_pair's_order": {"agree": 1, "disagree": 0}}, "one-shot HSE06 against r²SCAN+rVV10": {"on_each_member's_sign": {"agree": 2, "disagree": 0}, "on_each_pair's_order": {"agree": 1, "disagree": 0}, "mean_difference": 0.71, "mean_absolute_difference_as_percent_of_the_mean_size": 8.6, "mean_absolute_difference_in_changes_between_members_as_percent_of_their_mean_size": 0.0}, "HSE06 against r²SCAN+rVV10": {"on_each_member's_sign": {"agree": 2, "disagree": 0}, "on_each_pair's_order": {"agree": 1, "disagree": 0}, "mean_difference": 0.79, "mean_absolute_difference_as_percent_of_the_mean_size": 9.6, "mean_absolute_difference_in_changes_between_members_as_percent_of_their_mean_size": 0.0}}}, {"quantity": "the energy of the change from the bare film, against free HF and H2O at 0 K, in eV for each (O replaced by 2 F)", "methods_and_checks": ["Single points, in VASP unless another code is named, on r²SCAN+rVV10 structures that the learned potential PET-MAD searched, at 0 K with static nuclei. One-shot HSE06 is HSE06's energy and levels on r²SCAN+rVV10's orbitals, without self-consistency. It hasn't been checked against measurements. A search with twice the effort, from another seed, found a lower form, by over 0.02 J/m², in 3 of 34 films with an ending or moved ions that keep their phase. The largest gain was 0.09 J/m², or 8% of their mean surface energy. The records give the forms so found, but a film with no such start may have missed as much."], "members": [{"member": "2 layers", "note": "It has left its phase, as it was cut.", "r²SCAN+rVV10": -3.838, "r²SCAN": -3.755, "PBEsol": -3.399, "LDA": -3.765, "one-shot HSE06": -3.535, "HSE06": -3.529}, {"member": "4 layers", "note": "It has left its phase, as it was cut, and its middle fits the monoclinic (P2₁/c) crystal.", "r²SCAN+rVV10": -3.351, "r²SCAN": -3.266, "PBEsol": -2.976, "LDA": -3.389, "one-shot HSE06": -3.058, "HSE06": -3.056}, {"member": "6 layers", "note": "A film that we count as having left this phase is 0.28 J/m² lower in r²SCAN+rVV10. Any faces with which it leaves its phase are passed over, so its faces needn't be those that it has at other thicknesses.", "r²SCAN+rVV10": -3.006, "r²SCAN": -2.901, "PBEsol": -2.617, "LDA": -3.012, "one-shot HSE06": -2.657, "HSE06": -2.654}, {"member": "8 layers", "note": "A film that we count as having left this phase is 0.37 J/m² lower in r²SCAN+rVV10. Any faces with which it leaves its phase are passed over, so its faces needn't be those that it has at other thicknesses. The bare film that its change counts from is only metastable, 0.70 J/m² over one that has left the phase, in r²SCAN+rVV10.", "r²SCAN+rVV10": -2.907, "r²SCAN": -2.789, "PBEsol": -2.519, "LDA": -2.934, "one-shot HSE06": -2.534, "HSE06": -2.532}], "agreement": {"margin": 0.03, "all methods": {"on_each_member's_sign": {"agree": 4, "disagree": 0}, "on_each_pair's_order": {"agree": 6, "disagree": 0}}, "r²SCAN against r²SCAN+rVV10": {"on_each_member's_sign": {"agree": 4, "disagree": 0}, "on_each_pair's_order": {"agree": 6, "disagree": 0}, "mean_difference": 0.0978, "mean_absolute_difference_as_percent_of_the_mean_size": 3.0, "mean_absolute_difference_in_changes_between_members_as_percent_of_their_mean_size": 4.0}, "PBEsol against r²SCAN+rVV10": {"on_each_member's_sign": {"agree": 4, "disagree": 0}, "on_each_pair's_order": {"agree": 6, "disagree": 0}, "mean_difference": 0.398, "mean_absolute_difference_as_percent_of_the_mean_size": 12.1, "mean_absolute_difference_in_changes_between_members_as_percent_of_their_mean_size": 6.2}, "LDA against r²SCAN+rVV10": {"on_each_member's_sign": {"agree": 4, "disagree": 0}, "on_each_pair's_order": {"agree": 6, "disagree": 0}, "mean_difference": 0.0005, "mean_absolute_difference_as_percent_of_the_mean_size": 1.1, "mean_absolute_difference_in_changes_between_members_as_percent_of_their_mean_size": 11.3}, "one-shot HSE06 against r²SCAN+rVV10": {"on_each_member's_sign": {"agree": 4, "disagree": 0}, "on_each_pair's_order": {"agree": 6, "disagree": 0}, "mean_difference": 0.33, "mean_absolute_difference_as_percent_of_the_mean_size": 10.1, "mean_absolute_difference_in_changes_between_members_as_percent_of_their_mean_size": 9.1}, "HSE06 against r²SCAN+rVV10": {"on_each_member's_sign": {"agree": 4, "disagree": 0}, "on_each_pair's_order": {"agree": 6, "disagree": 0}, "mean_difference": 0.333, "mean_absolute_difference_as_percent_of_the_mean_size": 10.2, "mean_absolute_difference_in_changes_between_members_as_percent_of_their_mean_size": 9.0}}}, {"quantity": "the mean surface stress, in N/m", "methods_and_checks": ["Single points, in VASP unless another code is named, on r²SCAN+rVV10 structures that the learned potential PET-MAD searched, at 0 K with static nuclei. One-shot HSE06 is HSE06's energy and levels on r²SCAN+rVV10's orbitals, without self-consistency. It hasn't been checked against measurements. A search with twice the effort, from another seed, found a lower form, by over 0.02 J/m², in 3 of 34 films with an ending or moved ions that keep their phase. The largest gain was 0.09 J/m², or 8% of their mean surface energy. The records give the forms so found, but a film with no such start may have missed as much."], "members": [{"member": "2 layers", "note": "It has left its phase, as it was cut."}, {"member": "4 layers", "note": "It has left its phase, as it was cut, and its middle fits the monoclinic (P2₁/c) crystal."}, {"member": "6 layers", "note": "A film that we count as having left this phase is 0.28 J/m² lower in r²SCAN+rVV10. Any faces with which it leaves its phase are passed over, so its faces needn't be those that it has at other thicknesses.", "r²SCAN+rVV10": -0.45}, {"member": "8 layers", "note": "A film that we count as having left this phase is 0.37 J/m² lower in r²SCAN+rVV10. Any faces with which it leaves its phase are passed over, so its faces needn't be those that it has at other thicknesses. The bare film that its change counts from is only metastable, 0.70 J/m² over one that has left the phase, in r²SCAN+rVV10.", "r²SCAN+rVV10": -0.84}]}]}